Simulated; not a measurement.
{"formula": "CmCl5", "space_group": "P-1", "property": "refractive index and optical absorption", "method": {"name": "r²SCAN+rVV10 by independent particles, moved to HSE06's gap, without excitons, local fields, phonons or spin–orbit coupling", "program": "dft", "known_error": "We have no test on magnets, and in our tests on 54 other crystals with direct gaps over 1.2 eV, it missed the refractive index measured below the gap by 3% on average."}, "notes": ["In a magnet one shift for all transitions is crude, and those within an ion's own shell, which colour many such crystals, are missing. Local fields would lower the index and the absorption most for light polarised perpendicular to its layers. In our tests on four layered semiconductors, that index less the one within the layers was 0.2 to 0.6 too high, so a large birefringence may be half the real one, and a small one many times too small or of the wrong sign. If p, d or f levels of Cm form a band edge, spin–orbit coupling mixes them, which can brighten a weak or forbidden transition, though not one that parity forbids, and can shrink the spread between polarisations. r²SCAN+rVV10 misplaces the f levels of Cm, so the transitions from or to them are unreliable.", "Spin–orbit coupling, which is left out, narrows the band gap by an estimated 0.06 eV, and may move the onsets by as much.", "The onsets share the error of HSE06's gap. We have no test on such magnets, and in our tests on four magnetic dioxides of actinides HSE06 missed the measured gap by 0.3 eV on average.", "The remaining notes are on the crystal's structure and ground state.", "Rough estimates, from structures that learned potentials relaxed, put some other structures of this formula higher, and DFT didn't calculate them.", "Nearly all the compounds of Cm from which the hull is built are copies of like elements' compounds, so a missing competing phase is likelier than usual.", "A partly filled 5f shell has several states in r²SCAN, and a calculation can end in one that is up to 0.1 eV per atom above the lowest, with another gap and another ranking of the magnetic orders.", "The ground state's moments on curium are the spins alone, without the orbital moments that spin–orbit coupling brings. The real moments on curium, and their order, may be quite different, or they may vanish.", "r²SCAN puts the filled 5f levels of curium too high and the empty ones too low, so the real gap may be much wider than r²SCAN's, as it was by 1.5 to 2 eV in our tests of three dioxides.", "r²SCAN+rVV10 can choose the wrong magnetic order, or give one to a crystal that really has none."], "structure": {"cell": {"a": 4.07, "b": 5.383, "c": 8.12, "alpha": 94.5, "beta": 96.62, "gamma": 90.44}, "sites": [["Cm", "1a", 0, 0, 0], ["Cl", "1c", 0, 0.5, 0], ["Cl", "2i", 0.1148, 0.3631, 0.5599], ["Cl", "2i", 0.4494, 0.9658, 0.7761]], "relaxed_in": "r²SCAN+rVV10", "starting_structure": "a guess, made by putting other elements into another crystal's structure, with its cell estimated from like compounds, by learned potentials and a fit to DFT's volumes"}, "values": {"refractive_index_at_long_wavelengths": 1.79, "electronic_permittivity": 3.21, "refractive_index_at_589_nm": 1.83, "refractive_index_at_589_nm_by_polarisation": {"at 30° from c": 1.72, "at 29° from a": 1.76, "at 39° from b": 1.99}, "birefringence_at_long_wavelengths": 0.241, "birefringence_at_589_nm": 0.265, "abbe_number": 33, "onset_of_direct_absorption_at_1_per_μm_eV": 4.65, "onset_above_band_gap_eV": 0.24, "onset_of_direct_absorption_at_10_per_μm_eV": 5.43, "direct_absorption_at_589_nm_per_μm": 0, "efficiency_of_an_ideal_solar_cell_0.5_μm_thick_by_direct_absorption_percent": 0.0}, "ground_state": {"method": "r²SCAN+rVV10", "program": "dft", "energy_above_hull_meV_per_atom": 88, "magnetic_order": "antiferromagnetic"}, "notes_on_the_results": {"notes": ["Every transition is moved up by 1.32 eV, which makes the least direct gap 4.48 eV, as in HSE06. The band gap in HSE06 is 4.41 eV, and without phonons nothing is absorbed between the two.", "The transition across r²SCAN+rVV10's least direct gap is forbidden or nearly so: its Kane energy 2|p|²/m is under 0.01 eV. The first transition at that point whose mean Kane energy is 1 eV or more lies 2.51 eV higher.", "Some polarisation reaches 1 per μm at 4.58 eV, and at 4.75 eV all of them do, a spread of 0.17 eV. The first polarisation lies at 33° from c and the last at 49° from c, 73° apart.", "Up to 11 eV, the mean ε₂, smoothed by 0.1 eV, has peaks of 2.8 at 5.9 eV, 3.5 at 7.2 eV, 2.6 at 8.7 eV and 6.7 at 9.7 eV."]}, "run_times": {"this_property": ["HSE06 single point with band energies (12 atoms, 18 k-points, bands at 9 k-points, spin-polarised): 5.8 min on 16 vCPUs (Intel Xeon).", "PBEsol+U single point (12 atoms, 12 k-points, spin-polarised): 16 s on 4 vCPUs (Intel Xeon).", "HSE06 single point (12 atoms, 18 k-points, spin-polarised): 2.0 min on 16 vCPUs (Intel Xeon).", "r²SCAN+rVV10 single point with independent-particle optics, 2 runs (12 atoms, 120 k-points, spin-polarised): 64 s (1 k-point for the optics, 51 empty bands) and 15 min (87 empty bands, k·p interpolation between the k-points) on 16 vCPUs (Intel Xeon).", "Together these used 6.4 vCPU-hours."]}}